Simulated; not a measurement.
{"material": "ZnSe₀.₉₃₇₅Te₀.₀₆₂₅/AlAs on Ge(110)", "family": "junctions between semiconductors of different families", "design": {"substrate": "Ge", "face": "110", "first": "ZnSe0.9375Te0.0625", "second": "AlAs"}, "junction": "ZnSe₀.₉₃₇₅Te₀.₀₆₂₅/AlAs on Ge(110)", "substrate": "Ge", "face": "110", "method": "VASP. Each layer is strained to the substrate's lattice and relaxed in r²SCAN+rVV10. Its band edges are HSE06's, plus the shift that spin–orbit coupling gives the valence edge in r²SCAN. A superlattice of the two, relaxed in r²SCAN, lines them up. An alloy's conduction edge is the centre of its lowest unfolded valley. Its valence edge comes from the centre of its cell's three top levels, split again by the standard three-band formula, with its parents' calculated splitting under this strain and the cell's own strength of spin–orbit coupling.", "check_against_measurements": {"summary": "Against 14 measured junctions between families, the barrier for holes missed by 0.38 eV on average and by up to 0.75. Ten have germanium or its tin alloy as one side, six of them from one laboratory, and all ten steps came out too large in size. Only two join a III–V to a II–VI, and both came out about 0.2 eV too small. The other two, with silicon and copper chloride, came out 0.6 eV too small, and silicon-rich layers were left out of these rules after that was seen. Ten were measured on (001), where the offset depends on the interface's make-up, and all were calculated on (110). Barriers for electrons missed by 0.34 on average, their changes were no better than predicting none, and the gaps weren't scored.", "properties": {"barrier for holes": {"bar": "missed, with values 0.38 eV off on average against a bar of 0.34, though its error in a change is 0.17 where predicting no change has 0.49", "least_change_taken_as_resolved": "0.65 eV"}}, "failed": {"barrier for electrons": "an error in a change of 0.34 eV, against a bar of 0.17 and 0.33 for predicting no change"}}, "limits": "The atoms are at rest and the interfaces abrupt. Each layer is taken as coherent and uniform, whether or not it could be grown so. This method's gaps are mostly too small, by up to about 0.3 eV in cubic III–V compounds, 0.5 in cubic II–VI ones and 0.9 in ZnO, so it can close a narrow gap that is really open. Real interfaces between families mix and dope each other, which is left out. Against the centre of the top levels in cells of 256 atoms, in r²SCAN without spin–orbit coupling, an alloy's valence edge was mostly within 0.04 eV, but up to 0.12 too low in alloys of very unlike anions, whose highest, partly localised level lay up to 0.18 above it. The small cell also mixes the valleys, so the conduction edge can lie 0.3 eV above the cell's lowest level, and is then uncertain by about 0.1.", "definition": "A barrier is the step in energy that a carrier meets in passing from the first layer into the second, as the mean of the superlattice's two interfaces. For electrons it is the second layer's conduction edge less the first's, and for holes the first layer's valence edge less the second's.", "barriers_eV": {"HSE06": {"electrons": 0.149, "holes": -0.412}, "HSE06 with spin–orbit coupling": {"electrons": 0.149, "holes": -0.368}}, "alignment_as_calculated": "of type II, with electrons in the first layer and holes in the second, whose edges lie 1.82 eV apart, though its smaller barrier is near enough to zero for the method's error to change the type", "first_layer": {"material": "ZnSe0.9375Te0.0625", "cell": "one special quasirandom structure of 32 atoms", "unstrained_a_by_Vegards_law_A": 5.675, "mean_strain_in_plane_percent": -0.44, "strain_along_growth_axis_percent": 0.33, "mean_tensile_stress_in_plane_GPa": -0.5, "mean_bond_lengths_A": {"Zn–Se": 2.445, "Zn–Te": 2.574}, "band_gap_eV": {"HSE06": 2.325, "HSE06 with spin–orbit coupling": 2.186}, "HSE06_valleys_above_conduction_edge_eV": {"Γ": [0.0], "L": [1.19, 1.19, 1.12, 1.12], "X": [1.34, 1.34, 1.31], "Δ": [1.45, 1.45, 1.43]}, "splitting_of_top_two_valence_bands_from_its_parents_under_this_strain_eV": 0.031, "small_cells_own_highest_level_above_the_valence_edge_eV": 0.004, "structure_before_relaxing": {"cell_A": [[7.99, 0.0, 0.0], [0.0, 11.3, 0.0], [0.0, 0.0, 8.047]], "symbols": ["Zn", "Se", "Zn", "Se", "Zn", "Se", "Zn", "Se", "Zn", "Se", "Zn", "Se", "Zn", "Se", "Zn", "Se", "Zn", "Se", "Zn", "Se", "Zn", "Se", "Zn", "Se", "Zn", "Se", "Zn", "Se", "Zn", "Se", "Zn", "Te"], "positions_A": [[0.0, 0.0, 1.006], [0.0, 1.412, 3.018], [1.998, 2.825, 3.018], [1.998, 4.238, 1.006], [0.0, 0.0, 5.029], [0.0, 1.412, 7.041], [1.998, 2.825, 7.041], [1.998, 4.238, 5.029], [0.0, 5.65, 1.006], [0.0, 7.062, 3.018], [1.998, 8.475, 3.018], [1.998, 9.888, 1.006], [0.0, 5.65, 5.029], [0.0, 7.062, 7.041], [1.998, 8.475, 7.041], [1.998, 9.888, 5.029], [3.995, 0.0, 1.006], [3.995, 1.412, 3.018], [5.993, 2.825, 3.018], [5.993, 4.238, 1.006], [3.995, 0.0, 5.029], [3.995, 1.412, 7.041], [5.993, 2.825, 7.041], [5.993, 4.238, 5.029], [3.995, 5.65, 1.006], [3.995, 7.062, 3.018], [5.993, 8.475, 3.018], [5.993, 9.888, 1.006], [3.995, 5.65, 5.029], [3.995, 7.062, 7.041], [5.993, 8.475, 7.041], [5.993, 9.888, 5.029]]}, "structure_after_relaxing": {"cell_A": [[7.99, 0.0, 0.0], [0.0, 11.3, 0.0], [0.0, 0.0, 8.052]], "symbols": ["Zn", "Se", "Zn", "Se", "Zn", "Se", "Zn", "Se", "Zn", "Se", "Zn", "Se", "Zn", "Se", "Zn", "Se", "Zn", "Se", "Zn", "Se", "Zn", "Se", "Zn", "Se", "Zn", "Se", "Zn", "Se", "Zn", "Se", "Zn", "Te"], "positions_A": [[0.008, 0.001, 1.007], [0.016, 1.438, 3.0], [1.998, 2.857, 3.012], [1.998, 4.234, 1.007], [0.09, 0.089, 5.033], [0.016, 1.438, 7.066], [1.998, 2.857, 7.054], [1.998, 4.239, 5.033], [0.012, 5.629, 1.007], [0.019, 7.03, 3.006], [1.998, 8.476, 3.017], [1.998, 9.879, 1.007], [-0.003, 5.649, 5.033], [0.019, 7.03, 7.06], [1.998, 8.476, 7.048], [1.998, 9.882, 5.033], [3.987, 0.001, 1.007], [3.98, 1.438, 3.0], [5.993, 2.83, 3.019], [5.993, 4.233, 1.007], [3.906, 0.089, 5.033], [3.98, 1.438, 7.066], [5.993, 2.83, 7.046], [5.993, 4.231, 5.033], [3.984, 5.629, 1.007], [3.976, 7.03, 3.006], [5.993, 8.397, 2.931], [5.993, 9.889, 1.007], [3.998, 5.649, 5.033], [3.976, 7.03, 7.06], [5.993, 8.397, 7.135], [5.993, 9.885, 5.033]]}}, "second_layer": {"material": "AlAs", "cell": "four atoms", "unstrained_a_by_Vegards_law_A": 5.665, "mean_strain_in_plane_percent": -0.26, "strain_along_growth_axis_percent": 0.2, "mean_tensile_stress_in_plane_GPa": -0.5, "mean_bond_lengths_A": {"Al–As": 2.45}, "band_gap_eV": {"HSE06": 2.061, "HSE06 with spin–orbit coupling": 1.967}, "HSE06_valleys_above_conduction_edge_eV": {"X": [0.01, 0.01, 0.0], "Δ": [0.16, 0.16, 0.15], "L": [0.87, 0.87, 0.82, 0.82], "Γ": [0.86]}, "r2SCAN_splitting_of_top_two_valence_bands_eV": 0.021, "structure_before_relaxing": {"cell_A": [[3.995, 0.0, 0.0], [0.0, 5.65, 0.0], [0.0, 0.0, 4.012]], "symbols": ["Al", "As", "Al", "As"], "positions_A": [[0.0, 0.0, 1.003], [0.0, 1.412, 3.009], [1.998, 2.825, 3.009], [1.998, 4.238, 1.003]]}, "structure_after_relaxing": {"cell_A": [[3.995, 0.0, 0.0], [0.0, 5.65, 0.0], [0.0, 0.0, 4.014]], "symbols": ["Al", "As", "Al", "As"], "positions_A": [[0.0, 0.002, 1.003], [-0.0, 1.411, 3.01], [1.998, 2.827, 3.01], [1.998, 4.236, 1.003]]}}, "superlattice_before_relaxing": {"cell_A": [[7.99, 0.0, 0.0], [0.0, 11.3, 0.0], [0.0, 0.0, 32.16]], "symbols": ["Zn", "Se", "Zn", "Se", "Zn", "Se", "Zn", "Se", "Zn", "Se", "Zn", "Se", "Zn", "Se", "Zn", "Se", "Zn", "Se", "Zn", "Se", "Zn", "Se", "Zn", "Se", "Zn", "Se", "Zn", "Se", "Zn", "Se", "Zn", "Te", "Zn", "Se", "Zn", "Se", "Zn", "Se", "Zn", "Se", "Zn", "Se", "Zn", "Se", "Zn", "Se", "Zn", "Se", "Zn", "Se", "Zn", "Se", "Zn", "Se", "Zn", "Se", "Zn", "Se", "Zn", "Se", "Zn", "Se", "Zn", "Te", "Al", "As", "Al", "As", "Al", "As", "Al", "As", "Al", "As", "Al", "As", "Al", "As", "Al", "As", "Al", "As", "Al", "As", "Al", "As", "Al", "As", "Al", "As", "Al", "As", "Al", "As", "Al", "As", "Al", "As", "Al", "As", "Al", "As", "Al", "As", "Al", "As", "Al", "As", "Al", "As", "Al", "As", "Al", "As", "Al", "As", "Al", "As", "Al", "As", "Al", "As", "Al", "As", "Al", "As", "Al", "As"], "positions_A": [[0.008, 0.001, 1.007], [0.016, 1.438, 3.0], [1.998, 2.857, 3.012], [1.998, 4.234, 1.007], [0.09, 0.089, 5.033], [0.016, 1.438, 7.066], [1.998, 2.857, 7.054], [1.998, 4.239, 5.033], [0.012, 5.629, 1.007], [0.019, 7.03, 3.006], [1.998, 8.476, 3.017], [1.998, 9.879, 1.007], [7.988, 5.649, 5.033], [0.019, 7.03, 7.06], [1.998, 8.476, 7.048], [1.998, 9.882, 5.033], [3.987, 0.001, 1.007], [3.98, 1.438, 3.0], [5.993, 2.83, 3.019], [5.993, 4.233, 1.007], [3.906, 0.089, 5.033], [3.98, 1.438, 7.066], [5.993, 2.83, 7.046], [5.993, 4.231, 5.033], [3.984, 5.629, 1.007], [3.976, 7.03, 3.006], [5.993, 8.397, 2.931], [5.993, 9.889, 1.007], [3.998, 5.649, 5.033], [3.976, 7.03, 7.06], [5.993, 8.397, 7.135], [5.993, 9.885, 5.033], [0.008, 0.001, 9.059], [0.016, 1.438, 11.052], [1.998, 2.857, 11.064], [1.998, 4.234, 9.059], [0.09, 0.089, 13.085], [0.016, 1.438, 15.119], [1.998, 2.857, 15.107], [1.998, 4.239, 13.085], [0.012, 5.629, 9.059], [0.019, 7.03, 11.058], [1.998, 8.476, 11.07], [1.998, 9.879, 9.059], [7.988, 5.649, 13.085], [0.019, 7.03, 15.112], [1.998, 8.476, 15.101], [1.998, 9.882, 13.085], [3.987, 0.001, 9.059], [3.98, 1.438, 11.052], [5.993, 2.83, 11.072], [5.993, 4.233, 9.059], [3.906, 0.089, 13.085], [3.98, 1.438, 15.119], [5.993, 2.83, 15.099], [5.993, 4.231, 13.085], [3.984, 5.629, 9.059], [3.976, 7.03, 11.058], [5.993, 8.397, 10.983], [5.993, 9.889, 9.059], [3.998, 5.649, 13.085], [3.976, 7.03, 15.112], [5.993, 8.397, 15.187], [5.993, 9.885, 13.085], [7.99, 0.002, 17.108], [7.99, 1.411, 19.115], [1.998, 2.827, 19.115], [1.998, 4.236, 17.108], [7.99, 0.002, 21.122], [7.99, 1.411, 23.129], [1.998, 2.827, 23.129], [1.998, 4.236, 21.122], [7.99, 0.002, 25.136], [7.99, 1.411, 27.143], [1.998, 2.827, 27.143], [1.998, 4.236, 25.136], [7.99, 0.002, 29.15], [7.99, 1.411, 31.157], [1.998, 2.827, 31.157], [1.998, 4.236, 29.15], [7.99, 5.652, 17.108], [7.99, 7.061, 19.115], [1.998, 8.477, 19.115], [1.998, 9.886, 17.108], [7.99, 5.652, 21.122], [7.99, 7.061, 23.129], [1.998, 8.477, 23.129], [1.998, 9.886, 21.122], [7.99, 5.652, 25.136], [7.99, 7.061, 27.143], [1.998, 8.477, 27.143], [1.998, 9.886, 25.136], [7.99, 5.652, 29.15], [7.99, 7.061, 31.157], [1.998, 8.477, 31.157], [1.998, 9.886, 29.15], [3.995, 0.002, 17.108], [3.995, 1.411, 19.115], [5.993, 2.827, 19.115], [5.993, 4.236, 17.108], [3.995, 0.002, 21.122], [3.995, 1.411, 23.129], [5.993, 2.827, 23.129], [5.993, 4.236, 21.122], [3.995, 0.002, 25.136], [3.995, 1.411, 27.143], [5.993, 2.827, 27.143], [5.993, 4.236, 25.136], [3.995, 0.002, 29.15], [3.995, 1.411, 31.157], [5.993, 2.827, 31.157], [5.993, 4.236, 29.15], [3.995, 5.652, 17.108], [3.995, 7.061, 19.115], [5.993, 8.477, 19.115], [5.993, 9.886, 17.108], [3.995, 5.652, 21.122], [3.995, 7.061, 23.129], [5.993, 8.477, 23.129], [5.993, 9.886, 21.122], [3.995, 5.652, 25.136], [3.995, 7.061, 27.143], [5.993, 8.477, 27.143], [5.993, 9.886, 25.136], [3.995, 5.652, 29.15], [3.995, 7.061, 31.157], [5.993, 8.477, 31.157], [5.993, 9.886, 29.15]]}, "superlattice_after_relaxing": {"cell_A": [[7.99, 0.0, 0.0], [0.0, 11.3, 0.0], [0.0, 0.0, 32.16]], "symbols": ["Zn", "Se", "Zn", "Se", "Zn", "Se", "Zn", "Se", "Zn", "Se", "Zn", "Se", "Zn", "Se", "Zn", "Se", "Zn", "Se", "Zn", "Se", "Zn", "Se", "Zn", "Se", "Zn", "Se", "Zn", "Se", "Zn", "Se", "Zn", "Te", "Zn", "Se", "Zn", "Se", "Zn", "Se", "Zn", "Se", "Zn", "Se", "Zn", "Se", "Zn", "Se", "Zn", "Se", "Zn", "Se", "Zn", "Se", "Zn", "Se", "Zn", "Se", "Zn", "Se", "Zn", "Se", "Zn", "Se", "Zn", "Te", "Al", "As", "Al", "As", "Al", "As", "Al", "As", "Al", "As", "Al", "As", "Al", "As", "Al", "As", "Al", "As", "Al", "As", "Al", "As", "Al", "As", "Al", "As", "Al", "As", "Al", "As", "Al", "As", "Al", "As", "Al", "As", "Al", "As", "Al", "As", "Al", "As", "Al", "As", "Al", "As", "Al", "As", "Al", "As", "Al", "As", "Al", "As", "Al", "As", "Al", "As", "Al", "As", "Al", "As", "Al", "As"], "positions_A": [[0.007, 0.016, 0.927], [0.017, 1.36, 2.998], [1.997, 2.779, 2.987], [1.997, 4.187, 0.971], [0.085, 0.008, 5.027], [0.014, 1.356, 7.062], [1.997, 2.776, 7.038], [1.997, 4.16, 5.014], [0.007, 5.655, 0.895], [0.021, 6.935, 2.993], [1.997, 8.382, 3.014], [1.997, 9.834, 1.015], [7.985, 5.572, 5.028], [0.018, 6.952, 7.056], [1.997, 8.4, 7.037], [1.997, 9.801, 5.019], [3.988, 0.016, 0.927], [3.978, 1.36, 2.998], [5.992, 2.746, 3.015], [5.992, 4.187, 1.003], [3.91, 0.008, 5.027], [3.981, 1.356, 7.062], [5.993, 2.754, 7.038], [5.992, 4.153, 5.023], [3.987, 5.655, 0.895], [3.973, 6.935, 2.993], [5.992, 8.297, 2.891], [5.992, 9.838, 0.973], [3.999, 5.572, 5.028], [3.977, 6.952, 7.056], [5.993, 8.326, 7.115], [5.993, 9.797, 4.995], [0.008, -0.076, 9.058], [0.014, 1.354, 11.06], [1.998, 2.775, 11.061], [1.998, 4.149, 9.051], [0.086, -0.005, 13.091], [0.016, 1.397, 15.116], [1.998, 2.882, 15.203], [1.998, 4.151, 13.088], [0.013, 5.552, 9.056], [0.019, 6.948, 11.064], [1.998, 8.399, 11.062], [1.998, 9.8, 9.05], [7.988, 5.559, 13.09], [0.018, 6.986, 15.117], [1.998, 8.498, 15.183], [1.998, 9.795, 13.08], [3.987, -0.076, 9.058], [3.982, 1.354, 11.06], [5.993, 2.753, 11.064], [5.993, 4.153, 9.051], [3.91, -0.005, 13.091], [3.98, 1.397, 15.116], [5.993, 2.858, 15.184], [5.993, 4.147, 13.08], [3.982, 5.552, 9.056], [3.977, 6.948, 11.064], [5.993, 8.322, 10.986], [5.993, 9.807, 9.051], [3.998, 5.559, 13.09], [3.978, 6.986, 15.117], [5.993, 8.411, 15.304], [5.993, 9.789, 13.104], [7.994, 0.026, 17.147], [7.989, 1.483, 19.115], [1.998, 2.897, 19.14], [1.998, 4.289, 17.144], [7.991, 0.075, 21.126], [7.991, 1.486, 23.13], [1.998, 2.902, 23.143], [1.998, 4.309, 21.141], [7.991, 0.076, 25.134], [7.991, 1.485, 27.137], [1.998, 2.9, 27.148], [1.998, 4.31, 25.146], [7.99, 0.08, 29.144], [7.988, 1.455, 31.157], [1.997, 2.833, 31.106], [1.998, 4.31, 29.156], [7.995, 5.666, 17.168], [7.988, 7.144, 19.118], [1.998, 8.559, 19.124], [1.998, 9.938, 17.108], [7.991, 5.726, 21.123], [7.991, 7.133, 23.13], [1.998, 8.55, 23.14], [1.998, 9.959, 21.136], [7.991, 5.724, 25.133], [7.991, 7.132, 27.136], [1.998, 8.549, 27.152], [1.998, 9.959, 25.146], [7.991, 5.729, 29.144], [7.989, 7.117, 31.149], [1.997, 8.498, 31.121], [1.998, 9.963, 29.161], [3.992, 0.026, 17.147], [3.997, 1.483, 19.115], [5.993, 2.904, 19.126], [5.993, 4.289, 17.118], [3.995, 0.075, 21.126], [3.995, 1.486, 23.13], [5.993, 2.901, 23.14], [5.993, 4.309, 21.135], [3.995, 0.076, 25.134], [3.995, 1.485, 27.137], [5.993, 2.9, 27.152], [5.993, 4.309, 25.146], [3.995, 0.08, 29.144], [3.997, 1.455, 31.157], [5.993, 2.843, 31.123], [5.993, 4.311, 29.163], [3.991, 5.666, 17.168], [3.997, 7.144, 19.118], [5.993, 8.565, 19.153], [5.993, 9.944, 17.149], [3.995, 5.726, 21.123], [3.995, 7.133, 23.13], [5.993, 8.548, 23.149], [5.993, 9.962, 21.157], [3.995, 5.724, 25.133], [3.995, 7.132, 27.136], [5.993, 8.547, 27.145], [5.993, 9.961, 25.147], [3.995, 5.729, 29.144], [3.996, 7.117, 31.149], [5.993, 8.501, 31.097], [5.993, 9.965, 29.144]]}, "run_times": ["r²SCAN+rVV10 relaxation of a strained layer in VASP, 2 runs (4 to 32 atoms): 62 to 1,284 s each on 16 vCPUs (Intel Xeon).", "r²SCAN and HSE06 levels of a strained layer in VASP, 2 runs (4 to 32 atoms): 31 to 1,425 s each on 16 vCPUs (AMD EPYC, Intel Xeon).", "r²SCAN levels of a strained layer, without and with spin–orbit coupling, in VASP, 2 runs (4 to 32 atoms): 34 to 992 s each on 16 vCPUs (AMD EPYC, Intel Xeon).", "r²SCAN relaxation of the superlattice in VASP (128 atoms): 2,701 s on 60 vCPUs (Intel Xeon)."]}